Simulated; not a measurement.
{"formula": "La4GeBi2Se", "space_group": "P2/m", "property": "band gap", "method": {"name": "HSE06, without phonons or spin–orbit coupling, but for the values that name the coupling", "program": "dft", "known_error": "In our tests HSE06 closed several narrow gaps, of up to 0.3 eV, and an optical one of 0.75 eV. A zero can also be false where the real crystal has a lower symmetry."}, "notes": ["The calculation keeps the crystal's symmetry, so it could miss a gap that needs orbitals or charges to order, or atoms to pair."], "structure": {"cell": {"a": 7.816, "b": 4.524, "c": 7.871, "beta": 109.31}, "sites": [["La", "2m", 0.2477, 0, 0.7649], ["La", "2n", 0.2401, 0.5, 0.2324], ["Ge", "1a", 0, 0, 0], ["Bi", "1f", 0, 0.5, 0.5], ["Bi", "1g", 0.5, 0, 0.5], ["Se", "1e", 0.5, 0.5, 0]], "relaxed_in": "r²SCAN+rVV10", "starting_structure": "a calculated one from the Alexandria database"}, "values": {"band_gap_eV": 0.0, "band_gap_with_spin_orbit_eV": 0.0}, "ground_state": {"method": "r²SCAN+rVV10", "program": "dft", "energy_above_hull_meV_per_atom": 29, "band_gap_eV": 0.0, "band_gap_with_spin_orbit_eV": 0.0, "magnetic_order": "none"}, "notes_on_the_results": {"notes": ["When HSE06 is made self-consistent with spin–orbit coupling, any gap is still under 0.05 eV."]}, "run_times": {"this_property": ["HSE06 single point with band energies (8 atoms, 54 k-points, bands at 7 k-points): 28 s on 16 vCPUs (AMD EPYC).", "HSE06+SOC single point with band energies (8 atoms, 54 k-points, bands at 2 k-points): 2.4 min on 32 vCPUs (AMD EPYC).", "Together these used 84 vCPU-minutes."]}}